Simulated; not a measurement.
{"formula": "Sr2SiS8O28", "space_group": "P2_1/c", "property": "band gap", "method": {"name": "HSE06, without phonons or spin–orbit coupling, but for the values that name the coupling", "program": "dft"}, "values": {"band_gap_eV": 7.2, "gap_type": "direct", "valence_top_at": "Γ", "conduction_bottom_at": "Γ", "least_direct_gap_eV": 7.2, "band_gap_with_spin_orbit_eV": 7.2}, "structure": {"cell": {"a": 7.032, "b": 13.016, "c": 13.342, "beta": 114.25}, "sites": [["Sr", "4e", 0.3558, 0.1355, 0.6592], ["Si", "2a", 0, 0, 0], ["S", "4e", 0.1266, 0.716, 0.5874], ["S", "4e", 0.1838, 0.5294, 0.8935], ["S", "4e", 0.2612, 0.0829, 0.2257], ["S", "4e", 0.2735, 0.1469, 0.9403], ["O", "4e", 0.0374, 0.0461, 0.6586], ["O", "4e", 0.041, 0.7008, 0.013], ["O", "4e", 0.0409, 0.1866, 0.8607], ["O", "4e", 0.0808, 0.0221, 0.1424], ["O", "4e", 0.1348, 0.6192, 0.527], ["O", "4e", 0.2103, 0.0813, 0.3291], ["O", "4e", 0.2296, 0.058, 0.0008], ["O", "4e", 0.2452, 0.1892, 0.196], ["O", "4e", 0.2647, 0.0073, 0.5046], ["O", "4e", 0.308, 0.6049, 0.869], ["O", "4e", 0.3158, 0.7309, 0.682], ["O", "4e", 0.3577, 0.1133, 0.8657], ["O", "4e", 0.3791, 0.2271, 0.0156], ["O", "4e", 0.4553, 0.0323, 0.2482]], "relaxed_in": "r²SCAN", "starting_structure": "a calculated one from the Materials Project"}, "ground_state": {"method": "r²SCAN", "program": "dft", "energy_above_hull_meV_per_atom": 0, "band_gap_eV": 5.96, "magnetic_order": "none"}, "notes_on_the_results": {"notes": ["Spin–orbit coupling doesn't change the gap in r²SCAN on this structure, and so is taken not to change HSE06's."], "on_the_method": {"known_error": "In our tests on 19 crystals other than halides to which it gave over 6 eV, HSE06 missed the measured gap, mostly an edge of absorption, by 0.65 eV on average, and was usually too narrow."}}, "run_times": {"this_property": ["HSE06 single point with band energies (78 atoms, 6 k-points, bands at 6 k-points): 78 s on 32 vCPUs (AMD EPYC).", "r²SCAN+SOC single point with band energies (78 atoms, 12 k-points, with a search for the band edges over many further k-points): 1.7 min on 16 vCPUs (AMD EPYC).", "Together these used 69 vCPU-minutes.", "Of these, the runs added for a study of the band edges with spin–orbit coupling (methods run: r²SCAN+SOC) used 27 vCPU-minutes.", "A calculation may also rest on runs that weren't added for it."]}}